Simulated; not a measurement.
{"material": "amorphous SiO₂/largely crystalline HfO₂ with an oxide layer of 75% Al and 25% Ac", "family": "dipole layers between amorphous silica and largely crystalline hafnia", "design": {"dopant": "Ac", "codopant": "Al", "share": 75}, "added_cations_1e14_per_cm2": {"Ac": 1.81, "Al": 5.44}, "method": "Learned potentials made this structure. NEP89 quenched the two films, and PET-MAD relaxed them, and then, with every mass set to 25 u, melted the middle of the stack at 5000 K, held it at 3200 K for 4.5 ps, cooled it to 1400 K in 9 ps and then to 100 K, and relaxed it. r²SCAN at 500 eV (PAW, Γ point, dipole correction) then relaxed it for up to 12 steps, towards 0.12 eV/Å. Atoms tagged 0 stayed where the potentials put them, and those tagged 2 moved as one body. The undoped stacks' and crystalline oxides' values were calculated beforehand in the DFT code, with the same PAW files. A threshold shift is the vacuum step of a blank, which is the same stack with a layer of HfO₂, less this stack's.", "check_against_measurements": "This method missed its check: for six elements, differences between mean shifts were 0.32 V off, where 0.25 was allowed and predicting no change gives 0.44. That supports a large change's direction, and not its size. The other quantities are unchecked. No measured shift was compared for Ac. Measured with Al alone, in other stacks: +40 mV for each 10¹⁴/cm² (Suarez-Segovia et al., IEEE Electron Device Letters), and +0.12 V for 0.56 nm of its oxide (Zheng et al., IEEE Transactions on Electron Devices, 2022).", "limits": "There is no silicon channel, gate metal or fixed charge, and the layer was put at the interface by hand. The potentials have no explicit long-range electrostatics. PET-MAD's energies favour large dipoles more than r²SCAN's do, so it probably exaggerates differences between layers. The slab's free faces can set its gap. The melt's height is fixed by an assumed volume for each oxide, which the added thickness mostly repeats.", "note": "This is one small glass. Its step scatters from glass to glass by 0.6 to 1.2 V, depending on the layer, so only the mean of many is a prediction. A state's shares are as the DFT code divides it among the atoms, and another division would give other shares.", "zero_of_the_shifts": "The blank only adds HfO₂ to HfO₂, which should shift nothing, yet its vacuum step lies 0.26 ± 0.05 V from that of the stack with no layer, for an unknown cause. So the zero of these shifts is unsure by about that much, and those from the blank were mostly more negative than the measured ones. This layer's mean shift is negative from the blank and positive from the stack with no layer, so the calculation doesn't show which way it moves a threshold.", "threshold_shift_of_all_cells_V": {"mean": -0.082, "standard_error": 0.082, "cells": 128, "mean_from_the_stack_with_no_layer": 0.183}, "r2SCAN": {"vacuum_step_hafnia_less_silica_eV": -1.468, "slab_gap_eV": 4.232, "highest_filled_state_shares": {"O": 0.95, "Si": 0.0, "Hf": 0.04, "Al": 0.01, "Ac": 0.01}, "lowest_empty_state_shares": {"O": 0.55, "Si": 0.01, "Hf": 0.38, "Al": 0.03, "Ac": 0.03}, "threshold_shift_V": -0.177, "largest_force_left_eV_per_angstrom": 0.099, "dopants": {"Ac": {"effective_coordination_number": 5.87, "oxygen_bond_angstrom": 2.606, "share_of_its_oxygens_on_Si": 0.08, "share_of_its_oxygens_on_Hf": 0.85}, "Al": {"effective_coordination_number": 4.23, "oxygen_bond_angstrom": 1.792, "share_of_its_oxygens_on_Si": 0.19, "share_of_its_oxygens_on_Hf": 0.71}}, "Si_O_Si_bridges": 44, "oxygens_on_one_Si": 8, "O_O_bonds": 0}, "structure_from_the_learned_potentials": {"cell_angstrom": [10.5, 10.5, 29.0], "elements": "O Si Si O O Si Si O O Si O O Si O O O O O Si O O O O O O O O O Si O O Si O O O Si Si O O O Si O O O Si O O Si O O Si Si Si O Si O O O O Si O O Si Si Si O Si Si O O O O O O Hf O Hf Hf O O O O Hf Hf O Hf O O O O O O Hf Hf O O Hf Hf O O Hf O O Hf Hf O O O O Hf Hf O O Hf O O Hf O O O O O Hf O O Hf O Hf O Hf O O O O Hf O O O Hf O O O O Hf Al Al O O Al O Al Al Ac Ac O O Al O O O O O O O", "tags": "01110100000101101000111101010101000000001111011110100011100101011101100111221122212122111222121122112212222111121121112212121211122222121122112111111111111111111111", "positions_angstrom": [[0.079, 10.281, 7.782], [6.466, 5.512, 13.119], [5.933, 6.05, 10.028], [0.587, 3.496, 9.885], [1.404, 2.57, 7.579], [7.07, 3.588, 9.142], [5.028, 10.358, 7.147], [2.867, 2.865, 5.468], [10.083, 4.404, 7.802], [9.795, 4.608, 6.191], [2.537, 8.238, 8.551], [8.43, 3.169, 9.874], [1.362, 2.436, 5.957], [9.863, 9.519, 12.763], [4.565, 1.069, 10.962], [9.0, 10.304, 5.623], [6.425, 7.59, 9.847], [5.268, 10.115, 8.726], [1.043, 3.939, 8.378], [8.203, 4.44, 5.84], [8.599, 9.22, 9.436], [4.204, 9.163, 13.489], [9.875, 2.721, 12.105], [0.569, 8.814, 10.298], [4.459, 1.349, 6.843], [8.04, 8.009, 11.854], [0.972, 0.906, 5.567], [4.134, 9.094, 10.796], [0.024, 10.211, 6.145], [2.048, 4.957, 12.388], [4.045, 9.175, 6.614], [4.588, 2.674, 10.982], [6.815, 3.069, 7.623], [0.403, 8.743, 5.624], [2.076, 5.134, 7.984], [9.358, 0.05, 8.835], [3.682, 5.298, 8.206], [0.218, 3.483, 5.43], [10.279, 6.094, 5.741], [7.656, 1.917, 5.504], [3.35, 8.818, 12.141], [1.961, 9.609, 12.316], [6.68, 4.088, 13.881], [3.066, 3.18, 10.592], [0.621, 7.326, 6.364], [4.372, 5.608, 9.678], [4.343, 3.241, 12.547], [5.164, 10.237, 10.314], [6.619, 9.976, 10.938], [2.228, 7.192, 6.153], [0.542, 8.91, 11.93], [4.264, 2.882, 6.315], [7.805, 0.562, 6.369], [8.265, 0.832, 7.914], [9.83, 2.612, 10.514], [5.841, 3.085, 10.097], [6.935, 5.201, 9.085], [6.435, 10.212, 6.364], [4.238, 3.925, 7.572], [1.774, 6.396, 11.761], [4.31, 6.599, 7.452], [1.431, 6.432, 10.184], [3.308, 7.849, 7.162], [2.693, 3.464, 12.195], [1.149, 7.738, 9.218], [9.89, 1.048, 9.997], [7.058, 3.302, 6.052], [7.495, 8.664, 10.504], [3.108, 7.224, 12.149], [5.545, 3.432, 5.435], [0.199, 7.421, 7.948], [8.944, 2.464, 14.634], [1.697, 3.606, 19.709], [4.391, 3.777, 19.966], [4.288, 3.771, 22.044], [0.406, 3.774, 23.518], [0.415, 9.077, 19.174], [5.638, 5.417, 19.339], [5.703, 5.526, 21.561], [3.174, 5.521, 21.756], [2.848, 0.27, 23.567], [9.18, 6.571, 15.556], [6.951, 2.02, 23.144], [0.65, 5.322, 19.441], [8.425, 5.521, 21.756], [6.952, 9.02, 23.144], [0.106, 4.369, 14.505], [0.653, 1.571, 15.213], [6.119, 5.561, 11.563], [8.097, 7.27, 23.568], [5.657, 3.774, 23.516], [5.7, 2.024, 21.559], [8.307, 3.835, 18.316], [1.703, 9.019, 23.146], [2.335, 9.096, 19.028], [2.125, 5.55, 18.102], [1.702, 5.52, 23.147], [4.289, 7.271, 22.045], [0.202, 10.36, 17.453], [6.75, 3.234, 19.302], [1.702, 2.02, 23.144], [0.406, 0.274, 23.518], [9.419, 2.19, 17.779], [9.539, 3.771, 22.044], [9.538, 7.273, 22.044], [0.406, 7.276, 23.52], [0.452, 2.025, 21.561], [7.609, 4.091, 16.448], [10.08, 0.273, 19.927], [8.749, 8.086, 13.729], [8.949, 6.913, 17.56], [3.175, 9.02, 21.756], [1.931, 8.708, 15.377], [8.589, 4.532, 14.764], [8.098, 0.27, 23.567], [0.295, 7.807, 17.352], [9.316, 1.047, 16.04], [9.705, 3.743, 19.89], [2.847, 7.268, 23.569], [3.174, 2.023, 21.755], [10.029, 5.098, 17.74], [8.424, 9.022, 21.756], [6.616, 9.501, 16.535], [2.848, 3.77, 23.57], [7.529, 5.803, 18.662], [9.538, 0.272, 22.043], [1.832, 2.003, 17.824], [0.383, 2.021, 19.255], [4.666, 2.247, 17.937], [4.287, 0.272, 22.043], [5.656, 0.275, 23.517], [0.453, 5.526, 21.562], [8.424, 2.022, 21.754], [5.656, 7.274, 23.52], [4.266, 9.13, 19.435], [0.452, 9.024, 21.56], [4.629, 7.153, 19.84], [10.022, 7.216, 19.684], [6.953, 5.52, 23.146], [5.703, 9.024, 21.561], [5.415, 9.638, 18.029], [7.008, 8.671, 14.524], [8.098, 3.77, 23.569], [3.162, 3.669, 18.217], [0.159, 2.662, 13.723], [3.407, 9.617, 15.17], [5.358, 6.38, 13.922], [7.224, 0.85, 16.207], [2.162, 1.88, 16.05], [9.471, 9.535, 15.304], [5.388, 8.042, 14.268], [5.315, 2.152, 19.636], [5.415, 2.888, 15.761], [1.493, 5.813, 15.796], [4.789, 8.667, 15.792], [0.574, 7.29, 12.498], [0.459, 9.153, 16.193], [2.88, 3.562, 16.063], [3.461, 0.807, 15.534], [4.785, 4.943, 17.652], [4.478, 0.538, 20.011], [7.94, 8.57, 17.6], [8.004, 6.061, 13.432], [1.841, 2.518, 13.119]]}, "structure_after_r2SCAN": {"cell_angstrom": [10.5, 10.5, 29.0], "elements": "O Si Si O O Si Si O O Si O O Si O O O O O Si O O O O O O O O O Si O O Si O O O Si Si O O O Si O O O Si O O Si O O Si Si Si O Si O O O O Si O O Si Si Si O Si Si O O O O O O Hf O Hf Hf O O O O Hf Hf O Hf O O O O O O Hf Hf O O Hf Hf O O Hf O O Hf Hf O O O O Hf Hf O O Hf O O Hf O O O O O Hf O O Hf O Hf O Hf O O O O Hf O O O Hf O O O O Hf Al Al O O Al O Al Al Ac Ac O O Al O O O O O O O", "tags": "01110100000101101000111101010101000000001111011110100011100101011101100111221122212122111222121122112212222111121121112212121211122222121122112111111111111111111111", "positions_angstrom": [[0.079, 10.281, 7.782], [6.584, 5.456, 13.018], [5.953, 6.052, 9.97], [0.605, 3.498, 9.884], [1.404, 2.57, 7.579], [7.093, 3.6, 9.123], [5.028, 10.358, 7.147], [2.867, 2.865, 5.468], [10.083, 4.404, 7.802], [9.795, 4.608, 6.191], [2.537, 8.238, 8.551], [8.457, 3.2, 9.846], [1.362, 2.436, 5.957], [9.886, 9.537, 12.68], [4.638, 1.054, 10.999], [9.0, 10.304, 5.623], [6.438, 7.591, 9.8], [5.268, 10.115, 8.726], [1.043, 3.939, 8.378], [8.203, 4.44, 5.84], [8.618, 9.205, 9.399], [4.305, 9.101, 13.413], [9.874, 2.738, 12.079], [0.593, 8.822, 10.273], [4.459, 1.349, 6.843], [8.108, 7.953, 11.78], [0.972, 0.906, 5.567], [4.167, 9.07, 10.76], [0.024, 10.211, 6.145], [2.063, 4.924, 12.317], [4.045, 9.175, 6.614], [4.63, 2.658, 10.948], [6.815, 3.069, 7.623], [0.403, 8.743, 5.624], [2.076, 5.134, 7.984], [9.358, 0.05, 8.835], [3.682, 5.298, 8.206], [0.218, 3.483, 5.43], [10.279, 6.094, 5.741], [7.656, 1.917, 5.504], [3.395, 8.78, 12.104], [2.019, 9.588, 12.288], [6.808, 4.01, 13.724], [3.119, 3.146, 10.499], [0.621, 7.326, 6.364], [4.382, 5.61, 9.669], [4.358, 3.262, 12.487], [5.198, 10.221, 10.313], [6.654, 9.94, 10.927], [2.228, 7.192, 6.153], [0.59, 8.923, 11.897], [4.264, 2.882, 6.315], [7.805, 0.562, 6.369], [8.265, 0.832, 7.914], [9.838, 2.618, 10.496], [5.881, 3.071, 10.072], [6.939, 5.207, 9.01], [6.435, 10.212, 6.364], [4.238, 3.925, 7.572], [1.781, 6.376, 11.729], [4.31, 6.599, 7.452], [1.416, 6.423, 10.162], [3.308, 7.849, 7.162], [2.715, 3.438, 12.092], [1.152, 7.736, 9.207], [9.889, 1.051, 9.99], [7.058, 3.302, 6.052], [7.527, 8.637, 10.469], [3.127, 7.19, 12.105], [5.545, 3.432, 5.435], [0.199, 7.421, 7.948], [9.047, 2.365, 14.55], [1.899, 3.555, 19.555], [4.597, 3.728, 19.818], [4.537, 3.725, 21.891], [0.655, 3.728, 23.366], [0.596, 9.024, 19.033], [5.835, 5.367, 19.184], [5.952, 5.48, 21.409], [3.422, 5.475, 21.603], [3.097, 0.224, 23.414], [9.325, 6.522, 15.423], [7.2, 1.974, 22.992], [0.849, 5.269, 19.292], [8.674, 5.476, 21.604], [7.201, 8.974, 22.992], [0.215, 4.28, 14.408], [0.793, 1.502, 15.1], [6.201, 5.528, 11.476], [8.346, 7.224, 23.416], [5.906, 3.728, 23.364], [5.95, 1.978, 21.406], [8.498, 3.776, 18.168], [1.952, 8.973, 22.993], [2.51, 9.042, 18.891], [2.319, 5.504, 17.973], [1.951, 5.474, 22.994], [4.538, 7.226, 21.893], [0.371, 10.298, 17.321], [6.951, 3.171, 19.149], [1.951, 1.974, 22.992], [0.655, 0.228, 23.365], [9.602, 2.132, 17.647], [9.788, 3.725, 21.892], [9.787, 7.227, 21.892], [0.655, 7.23, 23.368], [0.7, 1.979, 21.408], [7.767, 4.035, 16.312], [10.281, 0.23, 19.787], [8.867, 8.022, 13.648], [9.118, 6.855, 17.435], [3.424, 8.974, 21.604], [2.064, 8.642, 15.243], [8.718, 4.459, 14.625], [8.347, 0.224, 23.414], [0.458, 7.75, 17.225], [9.461, 0.966, 15.941], [9.908, 3.698, 19.739], [3.096, 7.222, 23.416], [3.423, 1.977, 21.603], [10.22, 5.054, 17.588], [8.673, 8.976, 21.604], [6.774, 9.42, 16.413], [3.097, 3.724, 23.417], [7.723, 5.737, 18.525], [9.787, 0.226, 21.891], [2.013, 1.941, 17.68], [0.583, 1.971, 19.106], [4.843, 2.193, 17.8], [4.536, 0.226, 21.891], [5.905, 0.23, 23.364], [0.702, 5.48, 21.409], [8.673, 1.976, 21.602], [5.904, 7.228, 23.367], [4.439, 9.08, 19.298], [0.702, 8.978, 21.408], [4.846, 7.111, 19.698], [10.212, 7.161, 19.56], [7.202, 5.474, 22.993], [5.952, 8.978, 21.409], [5.564, 9.586, 17.884], [7.123, 8.61, 14.418], [8.347, 3.724, 23.416], [3.36, 3.62, 18.061], [0.236, 2.584, 13.646], [3.545, 9.544, 15.099], [5.482, 6.325, 13.827], [7.377, 0.763, 16.115], [2.314, 1.825, 15.913], [9.603, 9.447, 15.207], [5.509, 7.985, 14.169], [5.517, 2.102, 19.477], [5.594, 2.722, 15.581], [1.605, 5.765, 15.688], [4.915, 8.572, 15.702], [0.602, 7.292, 12.483], [0.606, 9.09, 16.07], [3.039, 3.494, 15.92], [3.608, 0.739, 15.409], [4.966, 4.918, 17.517], [4.7, 0.49, 19.864], [8.093, 8.499, 17.483], [8.112, 6.009, 13.327], [1.877, 2.437, 12.958]]}, "run_times": ["melt and quench of 2 cells with the learned potential PET-MAD, 64 runs (164 atoms): 2,962 to 7,570 s each on 4 vCPUs (AMD EPYC).", "r²SCAN relaxation, 128 runs (164 atoms): 256 to 1,338 s each on 16 vCPUs (AMD EPYC, Intel Xeon).", "HSE06 single point, 4 runs (164 atoms): 573 to 1,251 s each on 16 vCPUs (AMD EPYC, Intel Xeon)."]}